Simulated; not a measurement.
{"formula": "C4H4CuIN2S", "space_group": "P-1", "property": "relaxed structure and formation energy", "method": {"name": "r²SCAN+rVV10", "program": "dft", "known_error": "On molecular and organic crystals with hydrogen in our tests, none with a Hubbard U, it put 14 formation energies 0.1 eV per atom below their measured enthalpies, and made volumes 5% too small, on average. Its competing phases and elements may have used any of our builds. Put on one zero, their energies agreed within 0.13 meV per atom in nine of ten, but about one magnetic run in fifty ended in another state."}, "notes": ["The values with spin–orbit coupling rest on a further run, with no atom moved. All the others leave it out.", "The hull is built from a list of measured and predicted phases of these elements, in the same method. Most of those were relaxed by a learned potential and then loosely by DFT, which in a few left the potential's cell as it was.", "In our tests the cohesive energies of 22 transition metals missed by 0.4 eV per atom on average, and a compound carries its elements' errors in proportion.", "The formation energy leaves out zero-point energy, which matters with so much hydrogen, and in our tests those of compounds rich in N–H bonds lay 0.06 to 0.19 eV per atom below their measured enthalpies.", "An organic compound can lie far above the hull and still keep, since its bonds change only over high barriers.", "The groups are judged by their atoms' distances, and leave out bonds to metals.", "A label such as Cu1 counts that element's sites, in the structure's order.", "The formation energy is relative to fcc Cu, graphite, N₂ molecules, H₂ molecules, orthorhombic S₈ and solid I₂.", "Our list of phases has no other structure of this formula, so none was compared.", "r²SCAN binds monovalent Cu in halides too weakly against divalent Cu and the metal, by 0.3 to 0.5 eV for each Cu atom in our tests against measurement. So it makes the real CuCl, CuBr and CuI unstable, and halides with less Cu too stable.", "r²SCAN+rVV10 puts Cu's and Ag's filled d levels too high, so such a compound's gap is typically 0.6 to 1.1 eV too narrow, and can close."], "structure": {"cell": {"a": 7.134, "b": 7.879, "c": 13.991, "alpha": 75.2, "beta": 81.59, "gamma": 64.33}, "sites": [["Cu", "2i", 0.1519, 0.1822, 0.2514], ["Cu", "2i", 0.1631, 0.5201, 0.7098], ["C", "2i", 0.0476, 0.2295, 0.4752], ["C", "2i", 0.0774, 0.7257, 0.3608], ["C", "2i", 0.1941, 0.0666, 0.0655], ["C", "2i", 0.2448, 0.5596, 0.3978], ["C", "2i", 0.2563, 0.5063, 0.5001], ["C", "2i", 0.2657, 0.9561, 0.9937], ["C", "2i", 0.4337, 0.7822, 0.0161], ["C", "2i", 0.4551, 0.845, 0.1716], ["N", "2i", 0.0619, 0.1767, 0.5761], ["N", "2i", 0.117, 0.6058, 0.5628], ["N", "2i", 0.2819, 0.0139, 0.1523], ["N", "2i", 0.4764, 0.2674, 0.8973], ["H", "2i", 0.0477, 0.7855, 0.2829], ["H", "2i", 0.0602, 0.2046, 0.0529], ["H", "2i", 0.1806, 0.0488, 0.6054], ["H", "2i", 0.1922, 1.0044, 0.9236], ["H", "2i", 0.3593, 0.4736, 0.3498], ["H", "2i", 0.3841, 0.3755, 0.5341], ["H", "2i", 0.3515, 0.397, 0.8788], ["H", "2i", 0.5041, 0.6822, 0.9671], ["S", "2i", 0.2363, 0.0862, 0.407], ["S", "2i", 0.4172, 0.2212, 0.7241], ["I", "2i", 0.1163, 0.5256, 0.1421], ["I", "2i", 0.2659, 0.7653, 0.7631]], "relaxed_in": "r²SCAN+rVV10", "before_relaxation": {"source": "a measured one from the Crystallography Open Database", "space_group": "P-1", "cell": {"a": 7.257, "b": 7.99, "c": 13.952, "alpha": 74.6, "beta": 81.07, "gamma": 63.82}, "sites": [["Cu", "2i", 0.1531, 0.1835, 0.2499], ["Cu", "2i", 0.1669, 0.5196, 0.7117], ["C", "2i", 0.0462, 0.2267, 0.4773], ["C", "2i", 0.0787, 0.7253, 0.358], ["C", "2i", 0.1966, 0.0633, 0.0634], ["C", "2i", 0.2408, 0.5596, 0.3962], ["C", "2i", 0.2519, 0.5085, 0.4988], ["C", "2i", 0.2683, 0.9542, 0.9917], ["C", "2i", 0.4352, 0.7811, 0.0149], ["C", "2i", 0.4531, 0.8443, 0.1709], ["N", "2i", 0.0578, 0.174, 0.5784], ["N", "2i", 0.116, 0.6077, 0.5615], ["N", "2i", 0.2819, 0.0121, 0.1502], ["N", "2i", 0.4781, 0.2687, 0.8972], ["H", "2i", 0.0626, 0.7687, 0.2882], ["H", "2i", 0.0792, 0.1819, 0.0495], ["H", "2i", 0.1614, 0.0672, 0.6038], ["H", "2i", 0.2052, 0.9972, 0.9297], ["H", "2i", 0.3407, 0.4833, 0.3545], ["H", "2i", 0.3647, 0.3945, 0.5265], ["H", "2i", 0.3714, 0.3798, 0.8829], ["H", "2i", 0.4884, 0.6981, 0.9699], ["S", "2i", 0.2321, 0.0832, 0.4097], ["S", "2i", 0.4225, 0.2188, 0.7247], ["I", "2i", 0.1144, 0.5249, 0.1419], ["I", "2i", 0.2654, 0.7627, 0.7641]]}}, "values": {"formation_energy_eV_per_atom": -0.054, "energy_above_hull_meV_per_atom": 225, "cohesive_energy_eV_per_atom": 4.55, "band_gap_eV": 0.88, "gap_is_direct": false, "least_direct_gap_eV": 0.91, "density_g_per_cm3": 2.94, "volume_Å3_per_atom": 13.17, "magnetic_order": "none", "formation_energy_with_spin_orbit_eV_per_atom": -0.052, "band_gap_with_spin_orbit_eV": 0.87, "least_direct_gap_with_spin_orbit_eV": 0.89, "covalent_groups_of_non_metals_per_formula_unit": {"C4H4N2S": 1}, "dimensions_of_bonding": 1, "is_polar": false, "nearest_neighbours_Å": {"N–H": 1.02, "C–H": 1.08, "C–N": 1.33, "C–S": 1.68, "Cu–N": 2.01, "H–I": 2.63, "Cu–I": 2.64}, "neighbours": {"Cu1 and Cu2": "1 N at 2.01 to 2.02 Å, 1 S at 2.20 to 2.25 Å (N–Cu–S 103 to 123°), 1 Cu at 2.56 Å and 2 I at 2.64 to 2.86 Å [CuNSI₂ tetrahedron, angles 97 to 127°]", "C1 and C8": "2 N at 1.36 to 1.37 Å (118° apart) and 1 S at 1.68 to 1.69 Å", "C2, C3, C5 and C7": "1 H at 1.08 to 1.09 Å, 1 N at 1.33 to 1.34 Å and 1 C at 1.37 to 1.39 Å (N–C–C 119 to 124°)", "C4 and C6": "1 H at 1.08 Å and 2 C at 1.37 to 1.39 Å (C–C–C 116 to 117°)", "N1 and N4": "1 H at 1.02 to 1.03 Å and 2 C at 1.34 to 1.37 Å (C–N–C 124°)", "N2 and N3": "2 C at 1.33 to 1.36 Å (119° apart) and 1 Cu at 2.01 to 2.02 Å", "H1, H2, H4, H5, H6 and H8": "1 C at 1.08 to 1.09 Å", "H3": "1 N at 1.03 Å, facing 1 I at 2.63 Å (N–H···I 141°)", "H7": "1 N at 1.02 Å, facing 1 I at 2.79 Å (N–H···I 139°)", "S1 and S2": "1 C at 1.68 to 1.69 Å and 1 Cu at 2.20 to 2.25 Å (C–S–Cu 110 to 111°)", "I1": "2 Cu at 2.67 and 2.73 Å (57° apart)", "I2": "1 H at 2.63 Å (bonded to another atom) and 2 Cu at 2.64 and 2.86 Å (Cu–I–Cu 55°)"}, "shortest_distances_of_other_pairs_Å": {"Cu–C": 2.9}, "lowest_mixture_of_other_formulas": [{"formula": "NH4I", "space_group": "P4/nmm", "share_of_atoms": 0.462, "formation_energy_eV_per_atom": -0.499, "structure_is_from": "the Materials Project"}, {"formula": "C", "share_of_atoms": 0.308}, {"formula": "CuS", "space_group": "R-3m", "share_of_atoms": 0.154, "formation_energy_eV_per_atom": -0.291, "structure_is_from": "our own calculations"}, {"formula": "N2", "space_group": "P4_2/mnm", "share_of_atoms": 0.077, "formation_energy_eV_per_atom": -0.047, "structure_is_from": "the Materials Project"}], "energy_above_that_mixture_meV_per_atom": 225}, "measured": ["Measured at 100 K: a = 7.257 Å, b = 7.990 Å, c = 13.952 Å, α = 74.60°, β = 81.07° and γ = 63.82° (Inorganic Chemistry, 2012; COD 4327914). The relaxed volume is 2.1% smaller. In the measured cell, the relaxed fractional coordinates put every atom but H within 0.06 Å of its measured place, and every H within 0.19 Å. A measured place of H is often rough, above all where it was found with X-rays, which hardly see H and put it too near the atom that it is bonded to."], "notes_on_the_results": {"notes": ["DFT reaches this structure both by itself and after a learned potential has taken the relaxation's first steps. No distortion of lower symmetry was looked for, except any that an order of spins or orbitals brings, so the crystal may be unstable against one.", "Through its 1 N, 1 S and 2 I, each Cu shares an edge with 1 Cu. That count leaves out C.", "The strongest bonds, judged by their lengths, form chains, and the shortest contact between those is H–I at 2.63 Å. Between atoms other than H it is C–C at 3.23 Å.", "The CuS in the mixture lies 8 meV per atom below a measured form, which is in space group P6_3/mmc (COD 9009723).", "No moments survive from a start with parallel spins.", "The band gap is indirect, from the zone-boundary point k = (0, 0, 0.5) to the zone-boundary point k = (0, 0.5, 0). The least direct gap lies at the zone-boundary point k = (0, 0.5, 0). Here k is in the reciprocal axes of the conventional cell."]}, "run_times": {"relaxation_and_ground_state": ["The learned potential PET-MAD, first guess at the structure, which DFT may not use (52 atoms): 29 s on 4 vCPUs (AMD EPYC).", "r²SCAN+rVV10 single point, 5 runs (52 atoms): from 14 s (24 k-points) to 41 s (96 k-points) on 16 vCPUs (AMD EPYC), summing to 2.4 min.", "r²SCAN+rVV10 relaxation, 5 runs (52 atoms): from 21 s (32 k-points, 2 steps) to 54 s (24 k-points, 11 steps) on 16 vCPUs (AMD EPYC), summing to 2.7 min.", "r²SCAN+rVV10 single point with band energies, 2 runs (52 atoms, 40 k-points): 24 s (bands at 29 k-points) and 67 s (bands at 131 k-points) on 16 vCPUs (AMD EPYC).", "r²SCAN+rVV10+SOC single point with band energies (52 atoms, 24 k-points, bands at 12 k-points): 46 s on 16 vCPUs (AMD EPYC).", "Together these used 2.0 vCPU-hours."]}}